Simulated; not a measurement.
{"formula": "Sc3MgN", "space_group": "Pm-3m", "property": "Bader charges", "method": {"name": "r²SCAN, with Bader's analysis of the density", "program": "our DFT code", "known_error": "In our tests on over 100 crystals, our DFT code's and VASP's mean charges of an element differed by 0.01 e in the median, and by about 0.3 e at most, in perchlorates, where our DFT code's match a calculation with all the electrons."}, "notes": ["A Bader charge is not an oxidation state: in a salt it's usually smaller, and in an alloy it also counts how the atoms share the space.", "Our own script averages the atoms' charges, and gives any maximum of the density on a bond between two like atoms of a non-metal or metalloid to those atoms.", "Electrons between the atoms, as in an electride, count as an atom's unless the density has a maximum there."], "values": {"mean_charges_e": {"Sc": 0.98, "Mg": -0.83, "N": -2.11}, "mean_basin_volumes_Å3": {"Sc": 16.6, "Mg": 26.0, "N": 15.9}}, "structure": {"cell": {"a": 4.512}, "sites": [["Sc", "3c", 0, 0.5, 0.5], ["Mg", "1a", 0, 0, 0], ["N", "1b", 0.5, 0.5, 0.5]], "relaxed_in": "r²SCAN", "starting_structure": "a calculated one, made by putting other elements into a structure from the Materials Project or the Crystallography Open Database and relaxing it with the learned potential PET-OMat"}, "ground_state": {"method": "r²SCAN", "program": "our DFT code", "energy_above_hull_meV_per_atom": 0, "magnetic_order": "none"}, "run_times": {"this_property": ["Our DFT code, r²SCAN single point with Bader charges (5 atoms, 11×11×11 k-mesh): 12 s on 4 vCPUs (AMD EPYC)."]}}